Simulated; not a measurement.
{"formula": "La3AlVS7", "space_group": "P6_3", "property": "surface energy and band edges", "of": {"face": "(1 1 -2 0)", "termination": "La, with LaS2 at 0.71 Å beneath it as cut"}, "method": {"name": "r²SCAN on a slab, with HSE06 for the band edges that are marked so", "program": "dft", "known_error": "Magnets with a gap are untested, and on ten faces of other crystals ionisation energies were on average 0.8 eV too low in r²SCAN and 0.4 eV off in HSE06, and up to 1.7 and 1.1 too low."}, "notes": ["Those differ slightly, which adds to the error of any difference between the runs, and can by itself fail a check.", "The slab was started in the crystal's magnetic order, and no other was tried at the face.", "The band edges are the crystal's own, and leave out the face's states in the gap.", "The moments are sizes, for each element's outermost atoms, however deep those lie. Each is within a sphere whose radius is about 0.4 of its atom's shortest bond, so a change in that bond at the face changes the value by that alone.", "The cut isn't flat, but goes round some atoms.", "The slab's atoms weren't shaken in DFT, so any distortion that orders the orbitals at the face may have been missed. In our tests with a U on six faces whose ions have a choice of orbitals, shaking lowered two surface energies, by 12 and 23%.", "The slab is bare and stoichiometric. A learned potential (PET-OMat) chose its cut and starting positions, from which r²SCAN relaxed it, with its middle held. A reconstruction may have been missed.", "The remaining notes are on the crystal's structure and ground state.", "r²SCAN can choose the wrong magnetic order, or give one to a crystal that really has none."], "caution": "The crystal's structure or ground state is in some doubt; see the notes after the results.", "values": {"surface_energy_J_per_m2": 0.81, "ionisation_energy_eV": 3.17, "electron_affinity_eV": 1.61, "ionisation_energy_hse06_eV": 3.86, "electron_affinity_hse06_eV": 1.28, "gap_at_face_eV": 1.4, "empty_surface_states_below_conduction_bottom_eV": 0.16, "tensile_surface_stress_averaged_over_directions_N_per_m": 0.4, "outer_atoms_move_out_from_slab_middle_A": {"La": -0.36}, "moment_within_spheres_of_topmost_atoms_μB": {"V": 2.2}, "their_moment_within_spheres_in_the_crystal_μB": {"V": 2.22}}, "structure": {"cell": {"a": 10.173, "c": 6.148}, "sites": [["La", "6c", 0.144, 0.3753, 0], ["Al", "2b", "1/3", "2/3", 0.4225], ["V", "2a", 0, 0, 0.3128], ["S", "2b", "1/3", "2/3", 0.7837], ["S", "6c", 0.0894, 0.2274, 0.5653], ["S", "6c", 0.1008, 0.5798, 0.2787]], "relaxed_in": "r²SCAN", "starting_structure": "a calculated one from the Materials Project", "slab": {"atoms": 72, "thickness_A": 15.3, "surface_cell": {"a": 6.15, "b": 17.62, "gamma": 90.0}}}, "ground_state": {"method": "r²SCAN", "program": "dft", "energy_above_hull_meV_per_atom": 0, "magnetic_order": "antiferromagnetic"}, "notes_on_the_results": {"notes": ["The cut breaks 12.9 La–S (2.89 to 3.06 Å) bonds per nm², besides 1.8 La–S (3.72 Å) contacts, for the two new faces together.", "The remaining notes are on the crystal's structure and ground state.", "Without a U, the gap in r²SCAN of a compound with moments on an open d shell can be several times too narrow."]}, "run_times": {"this_property": ["The learned potential PET-OMat, first guess at the structure, which DFT may not use (24 atoms): 12 s on 4 vCPUs (Intel Xeon).", "The learned potential PET-OMat, screening and relaxations of candidate slabs, 5 runs: from 78 s (at most 96 atoms, 1 face) to 4.8 min (at most 96 atoms, 12 faces) on 16 vCPUs, summing to 11 min.", "r²SCAN relaxation in a fixed cell, 4 runs (spin-polarised, cell with vacuum, 6 steps): from 77 s (48 atoms, 3 k-points) to 2.1 min (72 atoms, 6 k-points) on 16 vCPUs (AMD EPYC), summing to 6.7 min.", "r²SCAN single point, 12 runs (spin-polarised): from 24 s (48 atoms, 2 k-points, cell with vacuum) to 5.2 min (120 atoms, 4 k-points, cell with vacuum) on 16 vCPUs (AMD EPYC), summing to 23 min.", "r²SCAN single point, 2 runs (24 atoms, spin-polarised): 29 s (16 k-points) and 69 s (24 k-points) on 4 vCPUs (AMD EPYC).", "r²SCAN single point (120 atoms, 25 k-points, spin-polarised, cell with vacuum): 32 min on 32 vCPUs (Intel Xeon).", "r²SCAN single point with band energies, 2 runs (72 atoms, 8 k-points, bands at 17 k-points, spin-polarised, cell with vacuum): 4.6 to 5.7 min each on 16 vCPUs (AMD EPYC).", "r²SCAN single point with band energies (24 atoms, 16 k-points, bands at 1 k-point, spin-polarised): 34 s on 4 vCPUs (AMD EPYC).", "HSE06 single point with band energies (24 atoms, 16 k-points, bands at 3 k-points, spin-polarised): 2.1 min on 16 vCPUs (AMD EPYC).", "HSE06 single point, 2 runs (48 atoms, spin-polarised, cell with vacuum): 32 min (2 k-points) and 58 min (4 k-points) on 16 vCPUs (AMD EPYC).", "r²SCAN single point (72 atoms, 4 k-points, spin-polarised, cell with vacuum): 2.9 min on 16 vCPUs (AMD EPYC).", "Together these used 56 vCPU-hours.", "These runs were for 4 cuts of its faces together."]}}